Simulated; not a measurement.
{"formula": "Cs3La2PaS6", "space_group": "C2/m", "property": "band gap", "method": {"name": "HSE06, without phonons or spin–orbit coupling", "program": "dft", "known_error": "In our tests HSE06 left no gap in two magnets that are measured to have one of about 1 eV or more."}, "notes": ["The calculation keeps the crystal's symmetry, so it could miss a gap that needs orbitals or charges to order, or atoms to pair.", "The remaining notes are on the crystal's structure and ground state.", "Few compounds of Pa have been made, so a missing competing phase is likelier than usual.", "A partly filled 5f shell has several states in r²SCAN, and a calculation can end in one that is up to 0.1 eV per atom above the lowest, with another gap and another ranking of the magnetic orders.", "r²SCAN+rVV10 can give a metal moments that are too large, or that the real one lacks, and can choose the wrong order."], "caution": "The crystal's structure or ground state is in some doubt; see the notes after the results.", "values": {"band_gap_eV": 0.0}, "structure": {"cell": {"a": 7.329, "b": 12.687, "c": 8.398, "beta": 106.89}, "sites": [["Cs", "2a", 0, 0, 0], ["Cs", "4g", 0, 0.33, 0], ["La", "4h", 0, 0.1666, 0.5], ["Pa", "2d", 0, 0.5, 0.5], ["S", "4i", 0.2446, 0, 0.6897], ["S", "8j", 0.2225, 0.3406, 0.6884]], "relaxed_in": "r²SCAN+rVV10", "starting_structure": "a calculated one from the Alexandria database"}, "ground_state": {"method": "r²SCAN+rVV10", "program": "dft", "energy_above_hull_meV_per_atom": 22, "band_gap_eV": 0.0, "band_gap_with_spin_orbit_eV": 0.0, "magnetic_order": "antiferromagnetic"}, "notes_on_the_results": {"notes": ["The remaining notes are on the crystal's structure and ground state.", "The ground state's moments on protactinium are the spins alone, without the orbital moments that spin–orbit coupling brings. The real moments on protactinium, and their order, may be quite different, or they may vanish.", "The ground state's Fermi level lies about 0.4 eV above a gap of about 0.3 eV, with 2 electrons between them for every 24 atoms. r²SCAN puts the filled 5f levels of protactinium too high and the empty ones too low, which can close a gap."]}, "run_times": {"this_property": ["HSE06 single point with band energies, 2 runs (24 atoms, 16 k-points, bands at 7 k-points, spin-polarised): 25 to 27 min each on 32 vCPUs (Intel Xeon).", "PBEsol+U single point, 3 runs (24 atoms, 4 k-points, spin-polarised): 23 to 37 s each on 4 vCPUs (Intel Xeon), summing to 95 s.", "PBEsol+U search for the lowest filling of the orbitals (24 atoms, 4 k-points, spin-polarised, light settings): 1.7 min on 4 vCPUs (Intel Xeon).", "Together these used 28 vCPU-hours."]}}